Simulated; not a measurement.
{"formula": "HfTi2Zn3", "space_group": "P4/mmm", "property": "magnetic ground state among collinear orders", "method": {"name": "r²SCAN", "program": "dft", "known_error": "On metals with no moment on V to Ni or in an f shell in our tests, it told rightly whether a magnet has a net moment or is an antiferromagnet in 4 of 7, gave moments to 7 of 18 that have no magnetic order, and made weak magnets' moments several times too large. Its competing phases and elements may have used any of our builds. Put on one zero, their energies agreed within 0.13 meV per atom in nine of ten, but about one magnetic run in fifty ended in another state."}, "notes": ["The moments are spins alone, and a site's is that within a sphere whose radius is about 0.4 of its atom's shortest bond.", "The values with spin–orbit coupling rest on a further run, with no atom moved and the spins started along c. All the others leave it out."], "structure": {"cell": {"a": 3.181, "c": 9.508}, "sites": [["Hf", "1a", 0, 0, 0], ["Ti", "2g", 0, 0, 0.3404], ["Zn", "1d", 0.5, 0.5, 0.5], ["Zn", "2h", 0.5, 0.5, 0.1825]], "relaxed_in": "r²SCAN", "starting_structure": "a calculated one from the Alexandria database"}, "values": {"magnetic_order": "antiferromagnetic", "kind_of_order_is_decided_in_this_method": false, "net_moment_μB_per_formula_unit": 0.0, "site_moments_μB": {"Ti": [0.28, -0.28]}, "with_spin_orbit": {"sizes_of_spin_moments_μB": {"Ti": 0.28}}, "without_it_on_the_same_k_points": {"sizes_of_spin_moments_μB": {"Ti": 0.28}}}, "ground_state": {"method": "r²SCAN", "program": "dft", "energy_above_hull_meV_per_atom": 29}, "notes_on_the_results": {"notes": ["The magnetic order is undecided, since the lowest states are too close to rank with confidence. The values are for one of them. Spins are parallel out to 3.04 Å, and opposed in half of the Ti–Ti pairs at 3.18 Å and in half at 4.40 Å. The spins form (101) layers 1.0 to 2.1 Å apart, two up and two down. Only some starts reach its moments, and DFT often gives such a metal moments that the real one lacks, so this one's may not be real.", "This is the lowest state found from 14 collinear starts. With the two compared states relaxed and with the full k-points, this state lies 0.8 meV per Ti below the state without moments."]}}